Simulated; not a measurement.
{"series": "SiCl2F2* → SiCl2F* + F* on CsCl-type RuSi(110)", "what_changes": "the layer that covers the face", "about": "These values are gathered from the members' own records, and the series may have further members that aren't given here. A pair of members is compared in the methods that have both. The methods disagree on it if two put it in opposite orders, each by more than any stated margin, and it's otherwise too close to tell if one is within that margin. Signs are counted likewise. A percentage is null where the mean size is within the margin. Agreement between methods doesn't show that they're right.", "quantities": [{"quantity": "the top above the free molecule, in eV", "methods_and_checks": ["Plane-wave PAW DFT. rev-vdW-DF2 made the structures and vibrations, from starts that learned potentials proposed, and r²SCAN+rVV10, optB88-vdW and RPBE are single points on those structures. optB88-vdW is close kin to rev-vdW-DF2, so their agreement shows little. RPBE has no dispersion, so it binds large fragments too weakly, to the slab and to each other. A star marks what is adsorbed. Energies are electronic, with no zero-point energy unless they say so. PET-MAD ran with D3 dispersion. A covered cell keeps its whole layer, and no barrier to getting through that is counted. Against 15 barriers of small molecules on Ru, Rh, Ir and NiAl, derived from measurements (three are those of functionals that match molecular beams, one of them RPBE), the mean absolute error was 0.41 eV (46% of the mean size) in rev-vdW-DF2, 0.50 (55%) in r²SCAN+rVV10, 0.35 (39%) in optB88-vdW and 0.16 (18%) in RPBE. On average rev-vdW-DF2 put the 7 from the gas 0.56 eV (77%) too low, the 5 splittings on the surface 0.29 eV (31%) too low and the 3 recombinations 0.28 eV (22%) too high. In rev-vdW-DF2, 29 differences between them of over 0.2 eV (0.87 on average) were 58% off, and 86% had the right sign. So rev-vdW-DF2 missed our pass mark (0.2 eV and 25%, with differences under 50% off and 85% right in sign). RPBE met it. Trends between faces are barely tested. No measured case had a halogen, a precursor or a large ligand, or was on Mo or a silicide. That check is of clean faces. Among spectators only two values were checked, water's binding among O on Ru and CO's barrier to burning among O on Rh (with 0.44 of a layer, against the measured 0.5), and the mean absolute error was 0.18 eV (20% of the mean size) in rev-vdW-DF2, 0.33 (37%) in r²SCAN+rVV10, 0.18 (21%) in optB88-vdW and 0.27 (30%) in RPBE. These are too few for a pass."], "members": [{"member": "none", "rev-vdW-DF2": 0.5, "r²SCAN+rVV10": 0.54, "optB88-vdW": 0.43, "RPBE": 1.48}, {"member": "F*, 12 in the cell, or 12.3 a nm²", "note": "On the lowest proposed path DFT couldn't converge this step's saddle, so the barrier is only an estimate, which may be too high or too low. Its own record lists doubts. ", "r²SCAN+rVV10": 1.63, "optB88-vdW": 1.68, "RPBE": 3.62}]}]}